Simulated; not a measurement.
{"formula": "ZrNb3Co8", "space_group": "P3m1", "property": "relaxed structure and formation energy", "method": {"name": "r²SCAN", "program": "dft", "known_error": "On magnetic metals in our tests, it missed measured formation enthalpies by 0.08 eV per atom and volumes by 2% on average. Its competing phases and elements may have used any of our builds. Put on one zero, their energies agreed within 0.13 meV per atom in nine of ten, but about one magnetic run in fifty ended in another state."}, "notes": ["A learned potential took the relaxation's first steps, and DFT finished it. No distortion of lower symmetry was looked for, except any that an order of spins or orbitals brings, so the crystal may be unstable against one.", "The hull is built from a list of measured and predicted phases of these elements, in the same method. Most of those were relaxed by a learned potential and then loosely by DFT, which in a few left the potential's cell as it was.", "In our tests the cohesive energies of 22 transition metals missed by 0.4 eV per atom on average, and a compound carries its elements' errors in proportion.", "The states at the Fermi level are averaged over about 0.1 eV.", "A label such as Nb1 counts that element's sites, in the structure's order.", "The formation energy is relative to ω-Zr (lower in r²SCAN than its usual form), bcc Nb and ferromagnetic fcc Co (lower in r²SCAN than its usual form).", "Our list of phases has no other structure of this formula, so none was compared.", "r²SCAN puts the magnetic metals Cr, Fe and Co too low in energy beside many of their compounds, so one that has been made can seem unstable, most of all where that element is among its competing phases. In our tests, the formation energies of CoSb, Co₂P, Zr₂Co, HfCo₂, FeGe, FeSi and Cr₃Si lay about 0.1 to 0.2 eV per atom above measured ones, but those of Pt's alloys with Cr or Fe (CrPt₃, FePt, FePt₃ and Fe₃Pt) lay about as far below.", "r²SCAN can give a metal moments that are too large, or that the real one lacks, and can choose the wrong order."], "values": {"formation_energy_eV_per_atom": -0.089, "energy_above_hull_meV_per_atom": 53, "cohesive_energy_eV_per_atom": 5.32, "band_gap_eV": 0.0, "states_at_fermi_level_per_eV_per_atom": 0.83, "unenhanced_sommerfeld_coefficient_mJ_per_K2_per_mol_of_atoms": 1.95, "density_g_per_cm3": 8.79, "volume_Å3_per_atom": 13.24, "magnetic_order": "ferromagnetic", "kind_of_order_is_decided_in_this_method": true, "net_moment_μB_per_formula_unit": 12.1, "dimensions_of_bonding": 3, "is_polar": true, "nearest_neighbours_Å": {"Co–Co": 2.38, "Nb–Co": 2.73, "Zr–Co": 2.82}, "neighbours": {"Zr": "12 Co (9 at 2.82 and 3 at 2.83 Å) and 4 Nb (3 at 3.00 and 1 at 3.06 Å)", "Nb1": "12 Co (3 at 2.73, 3 at 2.81 and 6 at 2.89 Å), 3 Nb at 2.90 Å and 1 Zr at 3.06 Å", "Nb2": "12 Co (3 at 2.76, 3 at 2.81 and 6 at 2.87 Å) and 4 Nb (3 at 2.90 and 1 at 2.91 Å)", "Nb3": "12 Co (6 at 2.76, 3 at 2.86 and 3 at 2.93 Å), 1 Nb at 2.91 Å and 3 Zr at 3.00 Å", "Co1": "6 Co (3 at 2.41 and 3 at 2.44 Å) and 6 Nb at 2.81 Å [icosahedron]", "Co2": "6 Co (3 at 2.39 and 3 at 2.45 Å), 3 Zr at 2.82 Å and 3 Nb at 2.86 Å [icosahedron]", "Co3": "6 Co at 2.38 to 2.45 Å, 4 Nb (1 at 2.76, 2 at 2.89 and 1 at 2.93 Å) and 2 Zr at 2.82 Å [icosahedron]", "Co4": "6 Co (2 at 2.38, 1 at 2.41 and 3 at 2.45 Å), 5 Nb (1 at 2.73, 2 at 2.76 and 2 at 2.87 Å) and 1 Zr at 2.83 Å [icosahedron]"}, "lowest_mixture_of_other_formulas": [{"formula": "NbCo", "space_group": "Pm-3m", "share_of_atoms": 0.5, "formation_energy_eV_per_atom": -0.127, "structure_is_from": "the Materials Project"}, {"formula": "Zr6Co23", "space_group": "Fm-3m", "share_of_atoms": 0.403, "formation_energy_eV_per_atom": -0.195, "structure_is_from": "the Materials Project"}, {"formula": "Co", "share_of_atoms": 0.097}], "energy_above_that_mixture_meV_per_atom": 53}, "structure": {"cell": {"a": 4.823, "c": 7.889}, "sites": [["Zr", "1a", 0, 0, 0], ["Nb", "1a", 0, 0, 0.3878], ["Nb", "1b", "1/3", "2/3", 0.4889], ["Nb", "1b", "1/3", "2/3", 0.8573], ["Co", "1c", "2/3", "1/3", 0.4387], ["Co", "1c", "2/3", "1/3", 0.9411], ["Co", "3d", 0.4977, 0.5023, 0.186], ["Co", "3d", 0.8358, 0.1642, 0.6868]], "relaxed_in": "r²SCAN", "before_relaxation": {"source": "a calculated one from the Alexandria database", "space_group": "P3m1", "cell": {"a": 4.818, "c": 7.814}, "sites": [["Zr", "1a", 0, 0, 0], ["Nb", "1a", 0, 0, 0.3815], ["Nb", "1b", "1/3", "2/3", 0.4964], ["Nb", "1b", "1/3", "2/3", 0.8605], ["Co", "1c", "2/3", "1/3", 0.4342], ["Co", "1c", "2/3", "1/3", 0.9371], ["Co", "3d", 0.4972, 0.5028, 0.1874], ["Co", "3d", 0.8344, 0.1656, 0.6839]]}}, "run_times": {"relaxation_and_ground_state": ["The learned potential PET-OMat, first guess at the structure, which DFT may not use (12 atoms): 7 s on 4 vCPUs (AMD EPYC).", "r²SCAN single point, 11 runs (12 atoms): from 15 s (320 k-points, light settings) to 57 s (320 k-points, spin-polarised, light settings) on 4 vCPUs, summing to 6.7 min.", "r²SCAN single point, 16 runs (spin-polarised): from 27 s to 81 s (both of those: 24 atoms, 192 k-points, light settings) on 16 vCPUs, summing to 15 min.", "r²SCAN relaxation, 4 runs (spin-polarised): from 54 s (24 atoms, 144 k-points, 8 steps) to 95 s (24 atoms, 144 k-points, 9 steps) on 16 vCPUs (AMD EPYC), summing to 4.4 min.", "r²SCAN single point with band energies (12 atoms, 800 k-points, bands at 190 k-points, spin-polarised): 59 s on 16 vCPUs (Intel Xeon).", "Together these used 5.8 vCPU-hours."]}}